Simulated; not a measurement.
{"formula": "SrMgGe", "space_group": "Pnma", "property": "point defect", "of": {"defect": "Sr on Mg's site"}, "method": {"name": "HSE06 supercell at one k-point, with the atoms held where r²SCAN left them after a search in PBEsol, and corrected for its size", "program": "VASP 6.6.1, with our DFT code for the band gap and the permittivities, and pydefect 0.10.1 for the correction", "known_error": "This sort of defect wasn't checked systematically, but donors' levels deeper than 0.1 eV were 0.3 eV from measured ones on average, and anion vacancies' 0.5 eV."}, "notes": ["Charges from +2 to −2 were calculated, in a supercell of 48 atoms whose images lie 11.6 Å apart. There, at one mean-value k-point, away from Γ, VASP relaxed 15 defect structures with PBEsol, and then, with r²SCAN, the best at each charge that the defect held. A relaxation stops, often at its first step in the second functional, once it is predicted to gain under 4 meV more in the first or 8 meV in the second, and that gain is counted. One that runs out of steps may have up to 50 meV left. The size correction (after Kumagai and Oba) uses a static permittivity of 23 to 31 by axis, from our DFT code's perturbation theory with r²SCAN. That functional gives this crystal a direct gap of only 0.32 eV, so the permittivity is a rough one, from a coarse k-mesh that avoids the points of high symmetry.", "VASP then ran HSE06 on one of the defect's structures and on the perfect cell, with the atoms held. Those are the states that were stable in r²SCAN or might become so, and the hybrid hasn't tested any other charge. The valence-band top is the perfect cell's highest level, moved by r²SCAN's step from its k-point to the true top, and the gap of 0.4 eV is HSE06's by our DFT code.", "An electron that might trap itself beside it wasn't sought. Only the nearest neighbours are listed, so longer bonds may be left out.", "The remaining notes are on the crystal's structure and ground state.", "A real form can lie above another if it is made at high pressure or temperature. DFT can also misrank two forms, as r²SCAN puts rutile above anatase, and hcp Co above bcc."], "caution": "The crystal's structure or ground state is in some doubt; see the notes after the results.", "structure": {"cell": {"a": 7.842, "b": 4.605, "c": 8.567}, "sites": [["Sr", "4c", 0.0151, 0.25, 0.1834], ["Mg", "4c", 0.1413, 0.25, 0.5629], ["Ge", "4c", 0.2803, 0.25, 0.8914]], "relaxed_in": "r²SCAN", "starting_structure": "a calculated one from the Materials Project"}, "values": {"host_band_gap_eV": 0.39, "stable_charges": [0], "transition_levels": []}, "ground_state": {"method": "r²SCAN", "program": "our DFT code", "energy_above_hull_meV_per_atom": 11, "magnetic_order": "none"}, "notes_on_the_results": {"notes": ["The defect is neutral at every Fermi level, with no level found in the gap. No positive state was found to be stable in the gap. No negative state was found to be stable in the gap.", "Counting from the valence-band top, the study from r²SCAN's energies, in the same gap, has no level in the gap.", "At a charge of 0, it has 4 Ge at 2.99 to 3.07 Å, 3 Sr at 3.45 to 3.58 Å and 2 Mg at 3.49 Å, where Mg had 4 Ge at 2.80 to 3.02 Å, 2 Mg at 3.37 Å and 3 Sr at 3.40 Å.", "The remaining notes are on the crystal's structure and ground state.", "The crystal lies 11 meV per atom above another structure of this formula, one built by analogy with a form of BaMgGe, in space group P4/nmm.", "In r²SCAN, a gap as narrow as this crystal's is often half the real one, or less."]}, "run_times": {"this_property": ["Our DFT code, r²SCAN single point (12 atoms, 45 k-points): 9 s on 4 vCPUs (AMD EPYC).", "Our DFT code, HSE06 single point with band energies (12 atoms, 54 k-points, bands at 4 k-points): 85 s on 16 vCPUs (AMD EPYC).", "Our DFT code, r²SCAN single point with band energies (12 atoms, 72 k-points, bands at 4 k-points): 10 s on 4 vCPUs (AMD EPYC).", "Our DFT code, r²SCAN DFPT permittivity and Born charges with their ground state (12 atoms, 45 k-points): 1.7 min on 16 vCPUs (AMD EPYC).", "Our DFT code, r²SCAN DFPT Γ-point phonons with their ground state (12 atoms, 45 k-points): 11 min on 16 vCPUs (AMD EPYC).", "pydefect, finite-size charge corrections, 12 runs: 2 to 4 s each on 4 vCPUs (Intel Xeon), summing to 38 s.", "Its runs, timed or not, include those on the perfect crystal, and the semilocal search for the defect's structures."]}}